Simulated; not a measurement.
{"formula": "MnCrI4", "space_group": "C2/m", "property": "magnetic ground state among collinear orders", "method": {"name": "r²SCAN+U+rVV10 (U = 1.7 eV on Mn and 1 eV on Cr)", "program": "dft", "known_error": "On oxides and halides with a U in our tests, it told rightly whether a magnet has a net moment or is an antiferromagnet in 158 of 184, missed measured ordered moments by 0.3 μB on average, and gave an order to 10 of 11 that really have none. Its competing phases and elements may have used any of our builds. Put on one zero, their energies agreed within 0.13 meV per atom in nine of ten, but about one magnetic run in fifty ended in another state."}, "notes": ["The moments are spins alone, and a site's is that within a sphere whose radius is about 0.4 of its atom's shortest bond.", "A label such as I1 counts that element's sites, in the structure's order.", "The values with spin–orbit coupling rest on a further run, with no atom moved and the spins started along c. All the others leave it out.", "In our tests on five chlorides and bromides, the gap in r²SCAN with a U was up to 1.5 eV too narrow."], "caution": "Some of these results are doubtful; see the notes after them.", "structure": {"cell": {"a": 15.481, "b": 4.199, "c": 7.016, "beta": 118.48}, "sites": [["Mn", "2a", 0, 0, 0], ["Cr", "2d", 0, 0.5, 0.5], ["I", "4i", 0.123, 0, 0.4563], ["I", "4i", 0.3803, 0, 0.0557]], "relaxed_in": "r²SCAN+U+rVV10 (U = 1.7 eV on Mn and 1 eV on Cr)", "starting_structure": "a calculated one from the Alexandria database"}, "values": {"magnetic_order": "ferrimagnetic", "kind_of_order_is_decided_in_this_method": false, "net_moment_μB_per_formula_unit": 1.0, "magnetisation_T": 0.058, "site_moments_μB": {"Mn": 4.58, "Cr": -3.73, "I1": 0.03, "I2": 0.07}, "with_spin_orbit": {"sizes_of_spin_moments_μB": {"Mn": 4.58, "Cr": 3.73}, "net_spin_moment_μB_per_formula_unit": 0.99}, "without_it_on_the_same_k_points": {"sizes_of_spin_moments_μB": {"Mn": 4.58, "Cr": 3.73}, "net_spin_moment_μB_per_formula_unit": 1.0}, "list_of_orders": [{"order": "the ground state's order (spins opposed in all of the Cr–Mn pairs at 4.10 Å, none of the Mn–Mn pairs at 4.20 Å and all of the Cr–Mn pairs at 6.80 Å)", "energy_meV_per_magnetic_atom": -3.2}, {"order": "spins opposed in all of the Cr–Mn pairs at 4.10 Å, none of the Mn–Mn pairs at 4.20 Å and half of the Cr–Mn pairs at 6.80 Å", "energy_meV_per_magnetic_atom": -3.1}, {"order": "spins opposed in all of the Cr–Mn pairs at 4.10 Å, none of the Mn–Mn pairs at 4.20 Å and none of the Cr–Mn pairs at 6.80 Å", "energy_meV_per_magnetic_atom": -3.0}, {"order": "parallel spins", "energy_meV_per_magnetic_atom": 0}]}, "ground_state": {"method": "r²SCAN+U+rVV10", "program": "dft", "energy_above_hull_meV_per_atom": 16}, "notes_on_the_results": {"notes": ["By their coarse meshes of k-points, the list's energies can be several meV off.", "The magnetic order is undecided, since the lowest states are too close to rank with confidence. One of them has opposed spins and no net moment, and the values are for another. Spins are opposed in all of the Cr–Mn pairs at 4.09 Å and in none of the Cr–Cr pairs at 4.20 Å.", "This is the lowest state found from 16 collinear starts. The list's distances and energies, per Mn or Cr atom, are from rougher runs with fewer k-points, on the structure relaxed from parallel spins. With the two compared states relaxed and with the full k-points, this state lies 3.5 meV per Mn or Cr atom below parallel spins. The gap depends on the order: in r²SCAN+U+rVV10 and on the same k-points, another state, with opposed spins and no net moment, has a gap that is 0.14 eV wider. The list leaves out further states, from −2.1 up.", "The electrons with a U may settle in several states, and this is the lowest that a search found in this cell."]}}